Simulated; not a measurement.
{"formula": "BaCuAg", "space_group": "I-4m2", "property": "plasma frequency and Fermi velocity", "method": {"name": "r²SCAN", "program": "The DFT code and BoltzTraP2 26.3.1", "known_error": "In our tests on 28 metals, its plasma frequencies missed the measured ones by 13% in the median and were mostly too high, most of all in the magnets Fe and FeSn, at 1.7 and 2.6 times the measured."}, "notes": ["BoltzTraP2 interpolated the bands from 278 irreducible k-points. The sums over the Fermi surface are at 300 K, without spin–orbit coupling. The plasma frequency is Drude's, unscreened. All electrons are taken to have one mean free path λ, which isn't calculated. Correlations that make electrons heavier are left out."], "values": {"plasma_frequency_eV": 3.49, "rms_fermi_velocity_1e5_m_per_s": 5.09, "resistivity_times_mean_free_path_1e-16_ohm_m2": 22.8, "lowest_plasma_frequency_eV": 3.07, "highest_plasma_frequency_eV": 4.2, "resistivity_times_mean_free_path_along_best_axis_1e-16_ohm_m2": 15.7, "resistivity_times_mean_free_path_along_worst_axis_1e-16_ohm_m2": 29.4}, "structure": {"cell": {"a": 4.52, "c": 16.046}, "sites": [["Ba", "2a", 0, 0, 0], ["Ba", "2c", 0, 0.5, 0.25], ["Cu", "4e", 0, 0, 0.4242], ["Ag", "4f", 0, 0.5, 0.6622]], "relaxed_in": "r²SCAN", "starting_structure": "a calculated one from the Alexandria database"}, "ground_state": {"method": "r²SCAN", "program": "dft", "energy_above_hull_meV_per_atom": 54, "magnetic_order": "none"}, "notes_on_the_results": {"notes": ["The plasma frequency is 3.07 eV in the ab plane and 4.20 along c, with a root mean square of 3.49. On their own k-mesh, these sums have 0.49 states per eV and atom at the Fermi level.", "The resistivity times λ is 29.4 × 10⁻¹⁶ Ω m² in the ab plane and 15.7 along c, with a harmonic mean of 22.8."]}, "run_times": {"this_property": ["r²SCAN single point with band energies, 2 runs (6 atoms, 288 k-points): 19 s (bands at 157 k-points) and 24 s (bands at 48 k-points) on 4 vCPUs (Intel Xeon).", "r²SCAN single point with band energies, 3 runs (6 atoms, 288 k-points): from 8 s to 23 s (both of those: bands at 320 k-points) on 16 vCPUs, summing to 43 s.", "BoltzTraP2, band interpolation and Boltzmann transport, 3 runs (6 atoms, 5 bands): from 4 s (278 irreducible k-points) to 7 s (157 irreducible k-points) on 4 vCPUs (AMD EPYC), summing to 18 s.", "Together these used 16 vCPU-minutes."]}}